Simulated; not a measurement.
{"formula": "Ce3AlCrS7", "space_group": "P6_3", "property": "a calculation that gave no result", "of": {"calculation": "small strains"}, "method": {"name": "small strains, for the crystal as relaxed in r²SCAN", "program": "The DFT code for the ground state"}, "notes": ["The remaining notes are on the crystal's structure and ground state.", "r²SCAN leaves the 4f electron of trivalent Ce at the Fermi level, which can make an insulator a metal. A partly filled 4f shell has several states in r²SCAN, and a calculation can end in one that is up to 0.1 eV per atom above the lowest.", "r²SCAN can give a metal moments that are too large, or that the real one lacks, and can choose the wrong order."], "caution": "The crystal's structure or ground state is in some doubt; see the notes after the results.", "structure": {"cell": {"a": 10.109, "c": 6.107}, "sites": [["Ce", "6c", 0.1387, 0.3754, 0], ["Al", "2b", "1/3", "2/3", 0.4228], ["Cr", "2a", 0, 0, 0.3072], ["S", "2b", "1/3", "2/3", 0.7862], ["S", "6c", 0.0873, 0.2283, 0.5608], ["S", "6c", 0.1007, 0.5821, 0.2761]], "relaxed_in": "r²SCAN", "starting_structure": "a calculated one from the Materials Project"}, "ground_state": {"method": "r²SCAN", "program": "dft", "energy_above_hull_meV_per_atom": 0, "magnetic_order": "ferromagnetic", "kind_of_order_is_decided_in_this_method": false}, "notes_on_the_results": {"notes": ["A strained cell's electrons did not reach self-consistency.", "The remaining notes are on the crystal's structure and ground state.", "The magnetic order is undecided, since the runs disagree on how the lowest states rank.", "The Cr ions lie on a symmetry axis and, by a rough count from the net moment, may have their d level partly filled, and no run started from a Jahn–Teller distortion that alternates from ion to ion. So r²SCAN could have missed a gap that needs such a distortion, or an order of the orbitals or charges.", "The ground state's bands, in r²SCAN, touch or overlap only slightly, and that functional can close a real gap."]}, "run_times": {"this_calculation": ["r²SCAN relaxation in a fixed cell for the elastic constants, with its SCF unconverged, 5 runs (24 atoms, 539 k-points, spin-polarised): 8.8 to 23 min each on 16 vCPUs (AMD EPYC), summing to 68 min.", "r²SCAN relaxation in a fixed cell for the elastic constants, with its SCF unconverged, 4 runs (24 atoms, 539 k-points, spin-polarised): 54 min to 1.7 h each on 32 vCPUs, summing to 4.7 h.", "r²SCAN relaxation in a fixed cell for the elastic constants, 2 runs (24 atoms, 539 k-points, spin-polarised, 6 steps): 32 to 40 min each on 16 vCPUs (Intel Xeon).", "Together these used 188 vCPU-hours."]}}